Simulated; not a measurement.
{"formula": "Y3Mg3Ir2Zn", "space_group": "P-62m", "property": "orbital make-up of the electronic states", "method": {"name": "r²SCAN, with Löwdin's projections of the states", "program": "our DFT code", "known_error": "In our tests on 61 crystals, our DFT code and VASP agreed within 0.05 eV on a centre and 1 point on a share nine times in ten, but another choice of orbitals often changes a share by 10 to 60% of itself, and typically moves a centre by 0.1 eV, or by 0.3 for an early metal's d and 0.7 for a metal's p."}, "notes": ["Our DFT code projects the states on free atoms' orbitals, made orthogonal by Löwdin's method, and our own script averages over energy, so counts and shares are approximate.", "A shell's centre is the mean energy of the middle 80% of its filled states, over all its element's atoms, and its marks are the means around their 10% and 90% points. Its count includes its share of the bonds, so a formally empty shell has one too.", "In our tests against measurement (in arXiv:1505.05245 and arXiv:2007.11150), r²SCAN put the d states of Zn and Cd 1.6 to 3.2 eV too high.", "Energies are from the Fermi level, and states are counted down to −12 eV, or −17 for Y 4d and Zn 3d. A shell may have gaps between its marks, so its centre is a mean and needn't be a level. Weight in a distant band can pull a mark far out, and the centre too.", "Densities of states are of both spins, and are converged to about 5%, except beside narrow peaks and in dips. Those at the Fermi level are averaged over about 0.1 eV, so beside a steep edge they take in its tail.", "The rest of the states lies in shells that aren't named, such as most elements' outer s, or in no orbital, as between the atoms. Most metals' empty p shells aren't projected on, so their neighbours' counts and shares take in part of that weight.", "The d shell of Y is wide enough to take in part of the neighbours' states, so its weight in the filled states and at the Fermi level can be too high.", "These states are calculated without spin–orbit coupling, which would split Ir 5d."], "values": {"filled_shells": {"Y 4d": {"electrons_per_atom": 2.3, "centre_eV": -2.29, "lower_mark_eV": -4.1, "upper_mark_eV": -0.3}, "Ir 5d": {"electrons_per_atom": 8.4, "centre_eV": -2.39, "lower_mark_eV": -3.2, "upper_mark_eV": -1.4}, "Zn 3d": {"electrons_per_atom": 10.0, "centre_eV": -7.58, "lower_mark_eV": -7.7, "upper_mark_eV": -7.5}}, "states_at_the_fermi_level_per_eV_per_atom": 0.54, "mean_states_per_eV_per_atom_in_ranges_from_the_fermi_level": {"−1.5 to 0 eV": 0.5, "−0.3 to 0 eV": 0.54, "0 to 0.3 eV": 0.64, "0 to 1.5 eV": 0.6}, "shares_at_the_fermi_level_percent": {"Y 4d": 52, "Ir 5d": 11, "the rest": 37}, "states_at_the_fermi_level_per_eV_per_atom_of_its_element": {"Y 4d": 0.84, "Ir 5d": 0.28, "Zn 3d": 0.007}}, "structure": {"cell": {"a": 7.344, "c": 4.041}, "sites": [["Y", "3f", 0.4205, 0, 0], ["Mg", "3g", 0.7508, 0, 0.5], ["Ir", "2d", "1/3", "2/3", 0.5], ["Zn", "1a", 0, 0, 0]], "relaxed_in": "r²SCAN", "starting_structure": "a calculated one from the Open Quantum Materials Database"}, "ground_state": {"method": "r²SCAN", "program": "our DFT code", "energy_above_hull_meV_per_atom": 26, "magnetic_order": "none"}, "notes_on_the_results": {"notes": ["Within 1.5 eV of the Fermi level the density of states, per eV and atom and averaged over about 0.1 eV, is highest (0.87) at −1.45 eV. Within 1.5 eV of the Fermi level it is lowest (0.24) at −0.90 eV."]}, "run_times": {"this_property": ["Our DFT code, r²SCAN single point with density of states (9 atoms, 324 k-points, 1,936-point k-mesh for the density of states): 20 s on 16 vCPUs (AMD EPYC)."]}}